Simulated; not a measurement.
{"formula": "CPO2NF2", "space_group": "I-4", "property": "relaxed structure and formation energy", "method": {"name": "r²SCAN+rVV10", "program": "dft", "known_error": "On crystals of molecules or chains in our tests, it missed measured formation enthalpies by 0.07 eV per atom and volumes by 3% on average. Its competing phases and elements may have used any of our builds. Put on one zero, their energies agreed within 0.13 meV per atom in nine of ten, but about one magnetic run in fifty ended in another state."}, "notes": ["A learned potential took the relaxation's first steps, and DFT finished it. No distortion of lower symmetry was looked for, except any that an order of spins or orbitals brings, so the crystal may be unstable against one.", "The hull is built from a list of measured and predicted phases of these elements, in the same method. Most of those were relaxed by a learned potential and then loosely by DFT, which in a few left the potential's cell as it was.", "The cohesive energy is relative to free atoms, and not to free molecules.", "A label such as O1 counts that element's sites, in the structure's order.", "Our list of phases has no other structure of this formula, so none was compared.", "In a crystal of molecules, the gap in r²SCAN+rVV10 was typically 35 to 45% narrower than by G₀W₀ in our tests."], "structure": {"cell": {"a": 12.607, "c": 4.859}, "sites": [["C", "8g", 0.1026, 0.1394, 0.2441], ["P", "8g", 0.1643, 0.3359, 0.2692], ["O", "8g", 0.0483, 0.8896, 0.7557], ["O", "8g", 0.1752, 0.777, 0.2876], ["N", "8g", 0.086, 0.2346, 0.2384], ["F", "8g", 0.0817, 0.6074, 0.4111], ["F", "8g", 0.1181, 0.6396, 0.9455]], "relaxed_in": "r²SCAN+rVV10", "before_relaxation": {"source": "a measured one from the Crystallography Open Database", "space_group": "I-4", "cell": {"a": 12.977, "c": 4.972}, "sites": [["C", "8g", 0.1048, 0.1431, 0.2484], ["P", "8g", 0.1642, 0.3339, 0.2719], ["O", "8g", 0.055, 0.8889, 0.7543], ["O", "8g", 0.1776, 0.7729, 0.2764], ["N", "8g", 0.0888, 0.2354, 0.2458], ["F", "8g", 0.0889, 0.6107, 0.4105], ["F", "8g", 0.1196, 0.6377, 0.9571]]}}, "values": {"formation_energy_eV_per_atom": -1.686, "energy_above_hull_meV_per_atom": 102, "cohesive_energy_eV_per_atom": 5.05, "band_gap_eV": 6.6, "gap_is_direct": false, "least_direct_gap_eV": 6.62, "density_g_per_cm3": 2.18, "volume_Å3_per_atom": 13.79, "magnetic_order": "none", "dimensions_of_bonding": 0, "is_polar": false, "nearest_neighbours_Å": {"C–O": 1.15, "C–N": 1.22, "P–O": 1.45, "P–F": 1.53}, "neighbours": {"C": "1 O at 1.15 Å and 1 N at 1.22 Å (O–C–N 175°)", "P": "1 O at 1.45 Å, 2 F at 1.53 and 1.54 Å and 1 N at 1.62 Å", "O1": "1 C at 1.15 Å", "O2": "1 P at 1.45 Å", "N": "1 C at 1.22 Å and 1 P at 1.62 Å (C–N–P 132°)", "F1 and F2": "1 P at 1.53 to 1.54 Å"}, "lowest_mixture_of_other_formulas": [{"formula": "POF3", "space_group": "P-3m1", "share_of_atoms": 0.476, "formation_energy_eV_per_atom": -2.673, "structure_is_from": "Alexandria"}, {"formula": "P2O5", "space_group": "Pnma", "share_of_atoms": 0.167, "formation_energy_eV_per_atom": -2.163, "structure_is_from": "the Materials Project"}, {"formula": "N2", "space_group": "P4_2/mnm", "share_of_atoms": 0.143, "formation_energy_eV_per_atom": -0.047, "structure_is_from": "the Materials Project"}, {"formula": "CO2", "space_group": "Pa-3", "share_of_atoms": 0.107, "formation_energy_eV_per_atom": -1.384, "structure_is_from": "the Materials Project"}, {"formula": "C", "share_of_atoms": 0.107}], "energy_above_that_mixture_meV_per_atom": 102}, "measured": ["Measured at 135 K: a = 12.977 Å and c = 4.972 Å (Inorganic Chemistry, 2010; COD 4315201). The relaxed volume is 7.8% smaller. In the measured cell, the relaxed fractional coordinates put every atom within 0.11 Å of its measured place.", "Measured: volume 14.95 Å³/atom (135 K, diffraction)."], "notes_on_the_results": {"notes": ["Its volume ends 8% smaller than in the measured structure from which it began. The calculation leaves out thermal and zero-point expansion.", "The strongest bonds, judged by their lengths, form separate CPO₂NF₂ groups, and the shortest contact between those is F–F at 2.67 Å.", "The formation energy is relative to graphite, black P (measured enthalpies usually start from red P or else from white P, which lies higher), O₂ molecules, N₂ molecules and F₂ molecules.", "No moments survive from a start with parallel spins.", "The band gap is indirect, from the zone-boundary point k = (1, 0, 0) to the zone-boundary point k = (0.5, 0.5, 0). The least direct gap lies at the zone-boundary point k = (1, 0, 0). Here k is in the reciprocal axes of the conventional cell."]}, "run_times": {"relaxation_and_ground_state": ["r²SCAN+rVV10 single point (28 atoms, 24 k-points, spin-polarised): 8 s on 16 vCPUs (AMD EPYC).", "r²SCAN+rVV10 relaxation, 2 runs (28 atoms): 15 s (24 k-points, 10 steps) and 15 s (160 k-points, 2 steps) on 16 vCPUs (AMD EPYC).", "r²SCAN+rVV10 single point with band energies, 2 runs (28 atoms, 24 k-points): 12 s (bands at 28 k-points) and 14 s (bands at 36 k-points) on 16 vCPUs (AMD EPYC).", "Together these used 17 vCPU-minutes."]}}